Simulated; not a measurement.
{"formula": "TiC2N6H12F6", "space_group": "C2/m", "property": "band gap", "method": {"name": "HSE06, without phonons or spin–orbit coupling, but for the values that name the coupling", "program": "dft", "known_error": "In our tests on crystals of molecules or rare-gas atoms, HSE06's gap was 2 to 4.6 eV narrower than our G₀W₀'s and 3.8 narrower than one measured band gap, though 0.3 above one edge of absorption."}, "notes": ["Coordinates of k are in the reciprocal axes of the conventional cell."], "values": {"band_gap_eV": 4.39, "gap_type": "direct", "valence_top_at": "Γ", "conduction_bottom_at": "Γ", "least_direct_gap_eV": 4.39, "band_gap_with_spin_orbit_eV": 4.39}, "structure": {"cell": {"a": 12.844, "b": 7.343, "c": 5.889, "beta": 114.96}, "sites": [["Ti", "2a", 0, 0, 0], ["C", "4i", 0.2736, 0, 0.7251], ["N", "4i", 0.3775, 0, 0.7266], ["N", "8j", 0.2211, 0.157, 0.7208], ["H", "8j", 0.0796, 0.3816, 0.2591], ["H", "8j", 0.1438, 0.1587, 0.7284], ["H", "8j", 0.2363, 0.2235, 0.2577], ["F", "4i", 0.1601, 0, 0.175], ["F", "8j", 0.0126, 0.1808, 0.7887]], "relaxed_in": "r²SCAN+rVV10", "starting_structure": "a calculated one from the Materials Project"}, "ground_state": {"method": "r²SCAN+rVV10", "program": "dft", "energy_above_hull_meV_per_atom": 2, "band_gap_eV": 3.14, "magnetic_order": "none"}, "notes_on_the_results": {"notes": ["The conduction bands are as low at the zone-boundary point k = (0.5, 0.5, 0), to within 0.01 eV.", "Spin–orbit coupling doesn't change the gap in r²SCAN on this structure, and so is taken not to change HSE06's.", "The remaining notes are on the crystal's structure and ground state.", "The crystal's relaxation began in space group Cm with 27 atoms in the primitive cell, and ended within 0.03 Å of the higher symmetry of space group C2/m."]}, "run_times": {"this_property": ["HSE06 single point with band energies (27 atoms, 30 k-points, bands at 6 k-points): 20 s on 16 vCPUs (AMD EPYC).", "r²SCAN single point (27 atoms, 36 k-points): 9 s on 4 vCPUs (AMD EPYC).", "r²SCAN single point (27 atoms, 150 k-points): 8 s on 16 vCPUs (AMD EPYC).", "r²SCAN single point with band energies, 2 runs (27 atoms, 36 k-points): 7 s (bands at 74 k-points) and 7 s (bands at 21 k-points) on 16 vCPUs (AMD EPYC).", "r²SCAN+SOC single point with band energies (27 atoms, 36 k-points, with a search for the band edges over many further k-points): 11 s on 16 vCPUs (AMD EPYC).", "Together these used 15 vCPU-minutes.", "Of these, the runs added for a study of the band edges with spin–orbit coupling (methods run: r²SCAN, r²SCAN+SOC) used 9.4 vCPU-minutes.", "A calculation may also rest on runs that weren't added for it."]}}